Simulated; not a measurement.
{"material": "amorphous SiO₂/largely crystalline HfO₂ with an oxide layer of 50% Hg and 50% Ta", "family": "dipole layers between amorphous silica and largely crystalline hafnia", "design": {"dopant": "Hg", "codopant": "Ta", "share": 50}, "added_cations_1e14_per_cm2": {"Hg": 3.63, "Ta": 3.63}, "method": "Learned potentials made this structure. NEP89 quenched the two films, and PET-MAD relaxed them, and then, with every mass set to 25 u, melted the middle of the stack at 5000 K, held it at 3200 K for 4.5 ps, cooled it to 1400 K in 9 ps and then to 100 K, and relaxed it. r²SCAN at 500 eV (PAW, Γ point, dipole correction) then relaxed it for up to 12 steps, towards 0.12 eV/Å. Atoms tagged 0 stayed where the potentials put them, and those tagged 2 moved as one body. The undoped stacks' and crystalline oxides' values were calculated beforehand in the DFT code, with the same PAW files. A threshold shift is the vacuum step of a blank, which is the same stack with a layer of HfO₂, less this stack's.", "check_against_measurements": "This method missed its check: for six elements, differences between mean shifts were 0.32 V off, where 0.25 was allowed and predicting no change gives 0.44. That supports a large change's direction, and not its size. The other quantities are unchecked. No measured shift was compared for Hg.", "limits": "There is no silicon channel, gate metal or fixed charge, and the layer was put at the interface by hand. The potentials have no explicit long-range electrostatics. PET-MAD's energies favour large dipoles more than r²SCAN's do, so it probably exaggerates differences between layers. The slab's free faces can set its gap. The melt's height is fixed by an assumed volume for each oxide, which the added thickness mostly repeats.", "note": "This is one small glass. Its step scatters from glass to glass by 0.6 to 1.2 V, depending on the layer, so only the mean of many is a prediction. A state's shares are as the DFT code divides it among the atoms, and another division would give other shares.", "zero_of_the_shifts": "The blank only adds HfO₂ to HfO₂, which should shift nothing, yet its vacuum step lies 0.26 ± 0.05 V from that of the stack with no layer, for an unknown cause. So the zero of these shifts is unsure by about that much, and those from the blank were mostly more negative than the measured ones.", "r2SCAN": {"vacuum_step_hafnia_less_silica_eV": -1.811, "slab_gap_eV": 0.609, "highest_filled_state_shares": {"Si": 0.02, "O": 0.85, "Hf": 0.01, "Ta": 0.01, "Hg": 0.11}, "lowest_empty_state_shares": {"Si": 0.0, "O": 0.78, "Hf": 0.04, "Ta": 0.0, "Hg": 0.18}, "threshold_shift_V": 0.184, "largest_force_left_eV_per_angstrom": 0.28, "dopants": {"Hg": {"effective_coordination_number": 2.61, "oxygen_bond_angstrom": 2.14, "share_of_its_oxygens_on_Si": 0.27, "share_of_its_oxygens_on_Hf": 0.64}, "Ta": {"effective_coordination_number": 4.89, "oxygen_bond_angstrom": 1.93, "share_of_its_oxygens_on_Si": 0.33, "share_of_its_oxygens_on_Hf": 0.44}}, "Si_O_Si_bridges": 43, "oxygens_on_one_Si": 10, "O_O_bonds": 0}, "structure_from_the_learned_potentials": {"cell_angstrom": [10.5, 10.5, 29.0], "elements": "Si Si O O Si O O Si O Si Si Si O O O O Si Si O O O O Si O O O O O Si O Si O O O O O Si O Si O Si O O O O O O O O O Si O Si Si Si Si O Si O O O O O Si Si O O O O O O Si O O O O O O Hf O O O O O Hf O O Hf O Hf O O Hf O O O Hf Hf O Hf Hf O O Hf O O O O Hf Hf O Hf Hf Hf O O O O Hf O O O O O O O Hf O Hf Hf O O Hf O O O O Hf Hf Hf O Hf O O O O O O Ta O Ta O O O Ta O Hg O Hg O O O Ta Hg O Hg", "tags": "1001111011100101110100101010010110101001110001111110100011100001001110101122122121122222211111211212222112122221212111122211111121222121212111221111111111111111111111", "positions_angstrom": [[7.666, 6.75, 13.964], [10.06, 7.42, 6.128], [2.42, 7.739, 7.266], [3.691, 8.398, 9.678], [2.972, 4.423, 15.381], [0.586, 3.468, 9.288], [6.048, 5.563, 10.072], [6.4, 3.985, 6.674], [5.294, 0.196, 10.507], [3.258, 3.387, 12.468], [8.174, 2.278, 11.254], [7.18, 6.887, 5.821], [9.618, 8.591, 7.179], [4.037, 2.009, 12.107], [2.889, 2.609, 8.19], [0.634, 9.58, 9.736], [0.429, 3.655, 10.905], [7.359, 4.77, 9.463], [6.654, 5.325, 5.731], [10.43, 5.134, 11.369], [2.307, 5.9, 5.47], [6.117, 7.909, 5.091], [4.646, 5.074, 10.728], [0.992, 3.598, 6.664], [4.278, 3.831, 9.77], [8.722, 7.001, 5.262], [9.73, 7.737, 11.039], [6.251, 1.048, 8.238], [8.091, 9.01, 7.544], [4.438, 4.508, 12.226], [3.432, 8.661, 8.116], [2.554, 0.728, 10.383], [4.924, 1.382, 15.132], [0.709, 1.144, 8.112], [7.504, 3.479, 10.416], [4.889, 4.062, 7.244], [9.224, 6.218, 11.22], [2.571, 5.163, 7.945], [4.986, 8.916, 5.716], [1.778, 7.895, 11.429], [1.653, 0.178, 9.118], [0.242, 9.829, 12.351], [0.806, 8.001, 5.224], [0.138, 6.085, 6.888], [6.625, 2.439, 6.093], [3.558, 10.057, 12.57], [7.872, 0.935, 10.41], [8.238, 6.192, 12.523], [9.777, 2.582, 11.413], [8.539, 5.812, 9.797], [3.303, 7.581, 11.037], [2.778, 10.134, 8.109], [0.459, 8.776, 11.151], [1.266, 2.675, 7.999], [3.678, 4.028, 8.31], [6.469, 0.862, 6.613], [3.416, 6.071, 10.481], [3.898, 0.58, 11.336], [7.425, 2.042, 12.663], [7.447, 4.266, 7.873], [7.717, 10.283, 6.557], [4.834, 8.659, 7.322], [3.55, 8.438, 5.029], [6.668, 0.236, 9.585], [1.484, 5.181, 6.719], [7.299, 7.582, 7.307], [1.881, 3.435, 11.589], [7.483, 9.416, 9.019], [8.495, 8.014, 14.579], [5.354, 0.035, 5.688], [4.315, 7.702, 12.254], [2.321, 7.546, 5.651], [2.986, 8.604, 14.81], [6.798, 4.487, 17.94], [3.704, 4.344, 23.92], [6.15, 7.839, 23.967], [7.858, 1.011, 20.287], [6.469, 6.087, 22.155], [7.586, 0.839, 22.435], [6.432, 9.493, 19.068], [3.748, 6.084, 21.959], [2.537, 0.639, 20.344], [10.267, 4.355, 19.829], [9.003, 9.586, 21.958], [7.587, 4.338, 22.441], [8.957, 7.839, 23.916], [3.703, 0.84, 23.91], [2.338, 7.836, 22.437], [6.144, 0.834, 23.96], [0.512, 4.31, 17.804], [8.609, 2.722, 18.418], [5.326, 8.888, 15.793], [8.626, 9.528, 19.531], [2.381, 7.794, 20.293], [8.951, 0.841, 23.912], [3.861, 9.413, 18.76], [8.937, 7.398, 16.515], [10.251, 6.087, 23.544], [7.817, 7.696, 20.302], [2.338, 4.338, 22.441], [5.003, 9.585, 23.539], [6.468, 2.589, 22.153], [1.223, 9.588, 22.157], [8.075, 4.1, 16.479], [3.291, 1.529, 17.667], [6.148, 4.334, 23.971], [10.352, 0.338, 19.53], [8.997, 2.592, 21.959], [5.0, 6.085, 23.547], [2.334, 0.839, 22.44], [3.748, 2.595, 21.961], [6.972, 6.066, 19.288], [7.589, 7.836, 22.441], [3.127, 2.494, 19.546], [1.219, 6.086, 22.15], [7.064, 2.983, 15.182], [6.123, 7.205, 13.86], [8.911, 8.999, 17.661], [9.795, 2.292, 19.889], [8.955, 4.344, 23.917], [3.751, 9.584, 21.955], [1.218, 2.587, 22.15], [5.092, 1.49, 20.036], [1.972, 3.75, 16.452], [4.638, 3.485, 18.624], [1.122, 2.603, 18.854], [1.541, 9.525, 19.314], [2.675, 4.412, 20.269], [10.25, 9.586, 23.546], [3.204, 6.202, 19.397], [0.9, 7.835, 23.967], [0.894, 0.839, 23.969], [5.0, 2.587, 23.546], [6.281, 1.74, 17.489], [0.898, 4.335, 23.967], [7.281, 4.329, 20.383], [3.707, 7.838, 23.909], [4.907, 10.095, 20.192], [10.249, 2.588, 23.544], [5.348, 8.322, 17.66], [8.058, 0.428, 15.109], [6.628, 2.711, 19.225], [6.474, 9.586, 22.147], [8.997, 6.089, 21.959], [2.688, 5.974, 15.189], [4.462, 4.064, 15.91], [10.397, 8.419, 19.846], [3.705, 7.124, 17.46], [2.176, 7.573, 16.224], [0.349, 7.328, 15.878], [6.681, 1.358, 14.304], [2.772, 3.558, 13.987], [1.644, 9.011, 17.441], [5.168, 6.751, 19.477], [4.879, 8.694, 13.901], [9.31, 5.607, 17.515], [10.251, 6.408, 19.968], [9.935, 3.388, 16.228], [2.056, 0.242, 14.02], [7.006, 7.147, 17.537], [6.022, 10.087, 13.448], [7.962, 5.71, 15.196], [4.677, 2.366, 16.799], [0.626, 1.886, 15.363], [1.652, 5.951, 18.064], [9.304, 10.08, 13.74]]}, "structure_after_r2SCAN": {"cell_angstrom": [10.5, 10.5, 29.0], "elements": "Si Si O O Si O O Si O Si Si Si O O O O Si Si O O O O Si O O O O O Si O Si O O O O O Si O Si O Si O O O O O O O O O Si O Si Si Si Si O Si O O O O O Si Si O O O O O O Si O O O O O O Hf O O O O O Hf O O Hf O Hf O O Hf O O O Hf Hf O Hf Hf O O Hf O O O O Hf Hf O Hf Hf Hf O O O O Hf O O O O O O O Hf O Hf Hf O O Hf O O O O Hf Hf Hf O Hf O O O O O O Ta O Ta O O O Ta O Hg O Hg O O O Ta Hg O Hg", "tags": "1001111011100101110100101010010110101001110001111110100011100001001110101122122121122222211111211212222112122221212111122211111121222121212111221111111111111111111111", "positions_angstrom": [[7.907, 6.728, 13.797], [10.06, 7.42, 6.128], [2.42, 7.739, 7.266], [3.743, 8.397, 9.663], [3.408, 4.599, 15.236], [0.65, 3.478, 9.294], [6.124, 5.577, 10.03], [6.4, 3.985, 6.674], [5.416, 0.234, 10.487], [3.392, 3.393, 12.442], [8.329, 2.317, 11.167], [7.18, 6.887, 5.821], [9.618, 8.591, 7.179], [4.132, 1.998, 12.089], [2.889, 2.609, 8.19], [0.723, 9.564, 9.723], [0.554, 3.67, 10.898], [7.446, 4.815, 9.424], [6.654, 5.325, 5.731], [10.569, 5.166, 11.275], [2.307, 5.9, 5.47], [6.117, 7.909, 5.091], [4.732, 5.063, 10.675], [0.992, 3.598, 6.664], [4.338, 3.808, 9.747], [8.722, 7.001, 5.262], [9.841, 7.753, 11.001], [6.251, 1.048, 8.238], [8.091, 9.01, 7.544], [4.567, 4.507, 12.182], [3.432, 8.661, 8.116], [2.628, 0.753, 10.361], [5.142, 1.31, 15.011], [0.709, 1.144, 8.112], [7.667, 3.568, 10.422], [4.889, 4.062, 7.244], [9.356, 6.225, 11.087], [2.571, 5.163, 7.945], [4.986, 8.916, 5.716], [1.889, 7.857, 11.439], [1.687, 0.205, 9.114], [0.436, 9.824, 12.314], [0.806, 8.001, 5.224], [0.138, 6.085, 6.888], [6.625, 2.439, 6.093], [3.786, 10.007, 12.443], [8.005, 1.009, 10.288], [8.362, 6.121, 12.363], [9.92, 2.589, 11.418], [8.642, 5.866, 9.673], [3.387, 7.533, 10.98], [2.778, 10.134, 8.109], [0.591, 8.755, 11.123], [1.266, 2.675, 7.999], [3.678, 4.028, 8.31], [6.469, 0.862, 6.613], [3.474, 6.028, 10.421], [4.007, 0.597, 11.254], [7.596, 2.035, 12.58], [7.447, 4.266, 7.873], [7.717, 10.283, 6.557], [4.834, 8.659, 7.322], [3.55, 8.438, 5.029], [6.762, 0.266, 9.555], [1.484, 5.181, 6.719], [7.299, 7.582, 7.307], [1.985, 3.454, 11.625], [7.537, 9.419, 9.029], [8.852, 7.931, 14.38], [5.354, 0.035, 5.688], [4.485, 7.597, 12.138], [2.321, 7.546, 5.651], [3.088, 8.665, 14.48], [7.162, 4.41, 17.631], [4.244, 4.324, 23.625], [6.689, 7.818, 23.673], [8.358, 0.981, 19.97], [7.009, 6.066, 21.86], [8.126, 0.818, 22.14], [6.901, 9.376, 18.775], [4.288, 6.063, 21.664], [2.985, 0.635, 20.042], [10.928, 4.227, 19.688], [9.542, 9.566, 21.664], [8.126, 4.317, 22.146], [9.496, 7.818, 23.621], [4.242, 0.819, 23.616], [2.877, 7.815, 22.142], [6.684, 0.813, 23.665], [0.78, 4.367, 17.571], [9.146, 2.781, 18.109], [5.342, 8.759, 15.609], [9.106, 9.449, 19.226], [2.938, 7.811, 20.054], [9.49, 0.82, 23.617], [4.299, 9.385, 18.508], [9.324, 7.353, 16.28], [10.79, 6.066, 23.25], [8.374, 7.604, 19.981], [2.877, 4.317, 22.147], [5.542, 9.564, 23.244], [7.008, 2.568, 21.858], [1.762, 9.566, 21.862], [8.386, 4.008, 16.16], [3.705, 1.724, 17.4], [6.688, 4.313, 23.676], [10.826, 0.276, 19.206], [9.536, 2.571, 21.664], [5.539, 6.064, 23.252], [2.874, 0.818, 22.145], [4.287, 2.574, 21.666], [7.55, 6.003, 18.855], [8.129, 7.816, 22.146], [3.634, 2.486, 19.322], [1.758, 6.065, 21.855], [7.199, 2.888, 15.09], [6.39, 7.248, 13.728], [9.432, 8.96, 17.368], [10.187, 2.154, 19.615], [9.494, 4.324, 23.622], [4.29, 9.564, 21.66], [1.757, 2.566, 21.855], [5.569, 1.424, 19.796], [2.412, 4.29, 16.475], [5.164, 3.494, 18.516], [1.5, 2.697, 18.621], [2.036, 9.49, 19.057], [3.158, 4.366, 20.032], [10.789, 9.565, 23.251], [3.701, 6.159, 19.256], [1.439, 7.814, 23.672], [1.433, 0.818, 23.674], [5.539, 2.566, 23.251], [6.727, 1.672, 17.345], [1.437, 4.314, 23.672], [7.897, 4.338, 20.068], [4.246, 7.817, 23.614], [5.428, 10.034, 19.909], [10.788, 2.567, 23.249], [5.665, 8.184, 17.439], [8.231, 0.361, 15.029], [7.07, 2.695, 19.015], [7.013, 9.565, 21.852], [9.536, 6.068, 21.664], [3.316, 6.139, 14.844], [4.873, 4.138, 15.736], [10.893, 8.344, 19.612], [3.904, 6.978, 17.308], [2.551, 7.613, 15.955], [0.794, 7.024, 15.789], [6.871, 1.222, 14.132], [2.986, 3.59, 14.001], [2.057, 9.044, 17.153], [5.673, 6.665, 19.104], [5.045, 8.652, 13.677], [9.52, 5.648, 17.537], [10.742, 6.305, 19.844], [10.346, 3.623, 15.87], [2.272, 0.23, 13.912], [7.398, 7.172, 17.156], [6.254, 10.037, 13.286], [8.243, 5.64, 14.991], [5.198, 2.438, 16.566], [0.889, 2.033, 15.015], [1.725, 6.071, 18.357], [9.498, 10.141, 13.636]]}, "run_times": ["melt and quench of 2 cells with the learned potential PET-MAD, 64 runs (166 atoms): 2,967 to 5,848 s each on 4 vCPUs (AMD EPYC, Intel Xeon).", "r²SCAN relaxation, 120 runs (166 atoms): 178 to 1,209 s each on 16 vCPUs (AMD EPYC, Intel Xeon).", "HSE06 single point, 3 runs (166 atoms): 631 to 930 s each on 16 vCPUs (AMD EPYC, Intel Xeon)."]}